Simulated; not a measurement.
{"title": "SiH₂Cl₂(g) + NH₂* → NH(SiH₂Cl)* + HCl(g), at a surface Al atom on AlN(10-10)", "sort": "exchange with a surface group", "process": "epitaxy on AlN from the vapour, or its doping, pretreatment or contamination", "equation": "SiH₂Cl₂(g) + NH₂* → NH(SiH₂Cl)* + HCl(g)", "surface": "AlN(10-10): the unreconstructed m-plane. It is clean but for the reacting site. The site is two bonded surface atoms (Al and N), of which the first bears NH₂ and the second H. The step takes place at the first of those two atoms. In the equation, * marks a group on the surface.", "molecules": ["dichlorosilane"], "series": [{"series": "exchange with a surface group, as the reaction changes (crystal: AlN; face: (10-10); cover of the other sites: none; other atom's group: H; at a surface Al atom)", "what_changes": "the reaction", "here": "SiH₂Cl₂(g) + NH₂* → NH(SiH₂Cl)* + HCl(g)"}, {"series": "exchange with a surface group, as the crystal changes (reaction: SiH₂Cl₂(g) + NH₂* → NH(SiH₂Cl)* + HCl(g); face: (10-10); cover of the other sites: none; other atom's group: H)", "what_changes": "the crystal", "here": "AlN, at a surface Al atom"}], "method": {"slab": "The slab has 6 atomic layers, and was built at the bulk's r²SCAN+rVV10 lattice constants. Its lowest two layers are held, as is the underside's ending of H. The top's reconstruction and cover were chosen, and weren't tested against others. For this record DFT relaxed all but the 48 held atoms of the slab's 116 (Al₄₈N₄₉H₁₉), in a periodic cell of 12.42 by 9.95 Å at 90° (1.23 nm²) that is 25 Å high. Any DFT that went into making the slab beforehand, as for its lattice constants, was done in our DFT code, another plane-wave PAW code.", "dft": "Plane-wave PAW DFT in VASP 6.6.1, with a cutoff of 500 eV, a 2×2 mesh of k-points shifted from Γ by 0.5 and 0.5 of a step, Gaussian smearing of 0.02 eV and a dipole correction. Each gas is one molecule in a box, at the same cutoff. The PAW datasets are VASP's Al, Cl_h, H_GW, N_GW_new and Si, whose projectors are applied in real space on slabs. Structures were converged on r²SCAN+rVV10's own forces, to 0.03 eV/Å unless a doubt says otherwise, by our optimiser, in which a learned potential only chooses the next point. Each energy is then a single point from a fresh start, with its total moment held at a whole number. Where a closed shell on a slab had orbitals that polarise easily, or a narrow gap, a start with opposed moments was tried too, and a triplet if that won, if the gap was narrow or, in r²SCAN+rVV10, if one atom had filled and empty levels close together. A molecule with a small gap was tried at other total moments. Other methods began from r²SCAN+rVV10's moments, and on a slab kept an open shell's total. The lowest state is given, and that search can miss a lower one. The values in HSE06-D3(BJ), rev-vdW-DF2 and RPBE are such single points on r²SCAN+rVV10's structures, and not those methods' own minima or saddles. RPBE has no dispersion term, so can put a state that dispersion binds, as it does a large adsorbed molecule, far too high. Short launches in RPBE start each run, seed its spins, and print the charges of r²SCAN+rVV10's orbitals, which they then hold still. Their energies and forces, of which VASP can warn, aren't used.", "search": "Paths were searched with the potential PET-MAD (PET-MAD-S 1.6, learned from r²SCAN without spin), with D3(BJ) added. From 4 choices of reacting atoms it relaxed 112 poses with the bonds half made, tried to climb from 21 of them to saddles, and drove the bonds from 10 other starts, and found 7 paths, repeats included. The choices were of these sorts: the two bonds swap partners; the molecule's Si atom gives one of its own H atoms to the leaving group, and takes the surface's. 2 of the lowest paths were then tried in DFT. The record gives one that runs downhill from the gas if there is one, and otherwise the lowest, preferring those without side reactions. A lower path, or another reaction altogether, may exist. Any barrier between the gas and the path's start wasn't searched for in DFT.", "zero_point_terms": "They are harmonic, from the vibrations of 9 atoms at and around the reacting bonds, with all the others held. Each is for r²SCAN+rVV10's own states, and needn't suit a method whose value is between others. DFT's are from central differences of 0.03 Å, which soften the turning of an X–H, so that a free H₂'s or HF's reads up to about 200i cm⁻¹. "}, "known_errors": ["This sort of step hasn't been checked against measurements. Where 17 of our saddles' energies from the gas were set against experiments, mostly for small molecules on silicon and metals, r²SCAN+rVV10 was off by 0.38 eV on average (70% of their mean size), and too low in 16. On the same structures the error was 0.30 eV (55%) in rev-vdW-DF2, 0.28 eV (51%) in RPBE. These checks, and any counts of repeated searches, are from calculations in our DFT code, another code. On our DFT code's structures for 81 cases, VASP's barriers and energies differed from that code's by a mean 0.016 eV in r²SCAN+rVV10 (1.4% of their mean size), by 0.009 eV or less in HSE06-D3(BJ) and RPBE (under 1%), and by 0.031 eV in rev-vdW-DF2 (3%). In the 38 quickest of 64 cases that were repeated whole, r²SCAN+rVV10's values differed by a median 0.013 eV (1%). But three of those searches ended with another path or site, and had values up to fourfold, or 1.5 eV, apart.", "In 94 random steps of this kind, a second search with two to four times the tries found a path more than 0.1 eV lower, or one with no barrier, in 6, where barriers averaged 1.0 eV. Six slower ones hadn't ended, and neither search can find a mechanism that wasn't among its routes.", "In our DFT code, a finer k-mesh moved barriers and reaction energies by under 0.01 eV on average (under 1%), and by 0.17 eV at most.", "Energies are electronic ones, extrapolated to no smearing, with no zero-point, thermal or entropy terms and no spin–orbit coupling. They hold for this slab and coverage, and the slab's size wasn't varied for this case."], "doubts": ["Some of these results are doubtful; see the notes after them."], "reacting_bonds": {"site_and_mechanism": "the two bonds swap partners", "bonds_to_form": ["Si117–N114", "Cl118–H116"], "bonds_to_break": ["Si117–Cl118", "N114–H116"]}, "outcome": "No saddle was found. The atoms were dragged into the product's bonding, and fell out of it when they were let go. So as far as it was followed, the step needs only the rise to the products apart. The rest of the way to the gas wasn't calculated.", "values": [{"quantity": "rise with no saddle", "definition": "The energy of the products apart less that of the adsorbed complex. r²SCAN+rVV10 found no saddle on the way. The other methods didn't test for one.", "eV": {"r²SCAN+rVV10": 3.23, "HSE06-D3(BJ)": 3.31, "rev-vdW-DF2": 3.09, "RPBE": 2.47}, "agreement": "The slab's 3 methods with dispersion span 0.22 eV, or 7% of r²SCAN+rVV10's value.", "zero_point_term_to_add_eV": {"r²SCAN+rVV10": -0.18}}, {"quantity": "adsorption energy", "definition": "The energy of the adsorbed complex less that of the reactants apart. It's negative where the gas binds. Only places near the reacting sites were searched. In that state Si117–Cl119 is already 23% longer than in the gas, so the molecule is partly split, and a whole one may bind far less.", "eV": {"r²SCAN+rVV10": -3.27, "HSE06-D3(BJ)": -3.51, "rev-vdW-DF2": -3.03, "RPBE": -2.02}, "agreement": "The slab's 3 methods with dispersion agree on the sign, and span 0.48 eV, or 15% of r²SCAN+rVV10's value. RPBE, without dispersion, has the same sign as r²SCAN+rVV10.", "zero_point_term_to_add_eV": {"r²SCAN+rVV10": 0.04}}, {"quantity": "reaction energy", "definition": "The energy of the products apart less that of the reactants apart. It's negative where the step releases energy. The surface after was relaxed from this path's end, and may not be in its lowest form.", "eV": {"r²SCAN+rVV10": -0.04, "HSE06-D3(BJ)": -0.2, "rev-vdW-DF2": 0.06, "RPBE": 0.45}, "agreement": "The slab's 3 methods with dispersion disagree on the sign, and span 0.26 eV. RPBE, without dispersion, has the opposite sign to r²SCAN+rVV10.", "zero_point_term_to_add_eV": {"r²SCAN+rVV10": -0.14}}, {"quantity": "reaction energy to the lowest product found", "definition": "The same equation's energy, to the lowest product of a separate search over sites and conformers, which a learned potential proposed and DFT relaxed. No path to that product was calculated. This case's series take this value. In it N114 is bonded to H115, Si117 and Al2; H116 is bonded to Si117; Si117 is bonded to H116, H121, N114 and Cl119. It's also held by Al1–Cl119.", "eV": {"r²SCAN+rVV10": -0.38, "HSE06-D3(BJ)": -0.54, "rev-vdW-DF2": -0.28, "RPBE": 0.21}, "agreement": "The slab's 3 methods with dispersion agree on the sign, and span 0.26 eV, or 68% of r²SCAN+rVV10's value. RPBE, without dispersion, has the opposite sign to r²SCAN+rVV10."}], "notes": ["HSE06-D3(BJ)'s exact exchange is on VASP's coarser grid (PRECFOCK = Fast). "], "states": {"about": "All of these are r²SCAN+rVV10's, unless a key names another method. An atom's number is its place in the cell, and a bonded neighbour is any atom within about 1.3 times the sum of the covalent radii, which at a saddle can be a mere contact. Energies count from the surface before the step, with any arriving gas far away. Stiff vibrations are the harmonic ones above 1300 cm⁻¹, of the atoms around the reacting bonds alone. A slab's gap and edges are those of the whole thin slab at its k-points, surface states and underside included, so they aren't the material's own. Those points omit Γ, so they can overstate even the slab's gap, and serve only to compare states. Where a molecule has no bound empty level, its LUMO is a state of its box. The dipole is the whole cell's, and is positive where its positive end is on top. Bader's charges are from VASP's smooth valence density, in basins that critic2 found, and in tests lay up to 0.23 e from those of our DFT code (about 6% of Si's, and 10% of H's). ", "in_order": [{"state": "the surface before the step", "is": "a minimum", "lengths_Å": {"N114–H116": 1.02}, "stiff_vibrations_per_cm": [1565, 3415, 3509], "bonded_neighbours_Å": {"N114": "H116 1.02, H115 1.02, Al2 1.99, Al3 2.07", "H116": "N114 1.02"}, "bader_charges_e": {"N114": -1.66, "H116": 0.41}, "gap_eV": {"r²SCAN+rVV10": 3.08, "HSE06-D3(BJ)": 3.81}, "band_edges_from_the_vacuum_eV": {"r²SCAN+rVV10": {"highest_filled": -5.12, "lowest_empty": -2.04}, "HSE06-D3(BJ)": {"highest_filled": -5.61, "lowest_empty": -1.8}}, "dipole_e_Å": 1.3}, {"state": "the arriving gas", "is": "a molecule of SiH₂Cl₂", "lengths_Å": {"Si117–Cl118": 2.04}, "stiff_vibrations_per_cm": [2264, 2277], "bonded_neighbours_Å": {"Si117": "H121 1.47, H120 1.47, Cl119 2.04, Cl118 2.04", "Cl118": "Si117 2.04"}, "bader_charges_e": {"Si117": 2.76, "Cl118": -0.76}, "homo_lumo_gap_eV": {"r²SCAN+rVV10": 7.41, "HSE06-D3(BJ)": 8.05}}, {"state": "the adsorbed complex", "is": "a minimum off the path, the lowest that was found with the gas whole, which may lie at another site", "energy_eV": -3.27, "lengths_Å": {"Si117–Cl118": 2.04, "Si117–N13": 1.72, "Cl119–Al1": 2.26}, "stiff_vibrations_per_cm": [1552, 1567, 2299, 3416, 3506], "bonded_neighbours_Å": {"Al1": "N5 1.80, N22 1.90, N21 1.91, Cl119 2.26", "N13": "Si117 1.72, Al17 1.93, Al9 1.94, Al18 1.94", "Si117": "H120 1.46, H121 1.72, N13 1.72, Cl118 2.04, Cl119 2.51, Al9 2.59", "Cl118": "Si117 2.04", "Cl119": "Al1 2.26, Si117 2.51"}, "bader_charges_e": {"Al1": 2.39, "N13": -2.38, "Si117": 2.79, "Cl118": -0.75, "Cl119": -0.8, "sum over the atoms from the gas": -0.13}, "gap_eV": {"r²SCAN+rVV10": 3.15, "HSE06-D3(BJ)": 3.92}, "dipole_e_Å": 1.07, "other_bonds_since_the_reactants": "Al1–Cl119, Al9–H121 and N13–Si117 formed"}, {"state": "the path's start", "is": "a minimum", "energy_eV": -1.04, "lengths_Å": {"Si117–N114": 1.99, "Cl118–H116": 2.85, "Si117–Cl118": 2.24, "N114–H116": 1.03}, "other_bonds_since_the_reactants": "Al3–Cl118 formed, and Al3–N114 parted"}, {"state": "the path's end", "is": "no minimum, but the point to which the atoms were dragged", "energy_eV": -0.19, "lengths_Å": {"Si117–N114": 1.67, "Cl118–H116": 1.28, "Si117–Cl118": 4.69, "N114–H116": 2.91}, "other_bonds_since_the_reactants": "Al1–H120 formed, and Al3–N114 parted"}, {"state": "the surface after the step", "is": "a minimum", "lengths_Å": {"Si117–N114": 1.67}, "stiff_vibrations_per_cm": [1858, 2263, 3402], "bonded_neighbours_Å": {"N114": "H115 1.02, Si117 1.67, Al2 1.85", "Si117": "H121 1.47, H120 1.56, N114 1.67, Cl119 2.05"}, "bader_charges_e": {"N114": -1.99, "Si117": 2.81}, "gap_eV": {"r²SCAN+rVV10": 3.26, "HSE06-D3(BJ)": 4.04}, "band_edges_from_the_vacuum_eV": {"r²SCAN+rVV10": {"highest_filled": -5.72, "lowest_empty": -2.46}, "HSE06-D3(BJ)": {"highest_filled": -6.22, "lowest_empty": -2.19}}, "dipole_e_Å": 0.94, "other_bonds_since_the_reactants": "Al1–H120 formed, and Al3–N114 parted"}, {"state": "the leaving gas", "is": "a molecule of HCl", "lengths_Å": {"Cl118–H116": 1.28}, "stiff_vibrations_per_cm": [2971], "bonded_neighbours_Å": {"H116": "Cl118 1.28", "Cl118": "H116 1.28"}, "bader_charges_e": {"H116": 0.29, "Cl118": -0.29}, "homo_lumo_gap_eV": {"r²SCAN+rVV10": 7.79, "HSE06-D3(BJ)": 8.3}}]}, "structures": {"about": "Positions in Å of the reacting groups and the atoms that hold them, with the vacuum along +z. The slab is periodic in its plane, so two bonded atoms may be printed a cell apart. The minima and saddles are r²SCAN+rVV10's.", "the path's start": "Al1 1.55 2.59 13.50; Al2 4.68 2.44 13.75; Al3 7.75 2.56 13.69; N114 4.79 1.97 15.61; H115 3.88 2.12 16.05; H116 4.92 0.95 15.62; Si117 5.99 2.90 16.90; Cl118 7.63 1.77 15.88; Cl119 7.44 3.96 18.07; H120 5.34 4.16 16.46; H121 5.45 2.09 18.00", "the surface after the step": "Al1 1.57 2.56 13.64; Al2 4.64 2.42 13.78; Al3 7.75 2.58 13.53; N114 4.45 1.88 15.54; H115 4.71 0.89 15.57; Si117 3.02 2.12 16.37; Cl119 2.86 4.02 17.11; H120 1.77 2.07 15.43; H121 2.68 1.15 17.42"}, "notes_on_the_results": {"doubts": ["As relaxed, the surface differs from the surface as it was built and described: it has gained 1 Al–N bond.", "The search met a form of the surface 0.23 eV below the one that it began from, and energies count from the lower. A state that doesn't share that form may be too high by about as much."]}, "run_times": ["relaxations with the learned potential PET-MAD and D3(BJ) (116 atoms): 71 s on 8 vCPUs (AMD EPYC).", "search for the step's paths with the learned potential PET-MAD and D3(BJ) (121 atoms): 6,643 s on 16 vCPUs (Intel Xeon).", "r²SCAN+rVV10 relaxation in VASP, with the learned potential PET-MAD choosing the steps, 6 runs (116 to 121 atoms): 459 to 579 s each on 32 vCPUs (AMD EPYC, Intel Xeon).", "r²SCAN+rVV10 single point in VASP, after a rough start in RPBE, 8 runs (116 to 121 atoms): 292 to 522 s each on 32 vCPUs (AMD EPYC, Intel Xeon).", "r²SCAN+rVV10 relaxation of a molecule in VASP, with the learned potential PET-MAD choosing the steps, 2 runs (2 to 5 atoms): 84 to 102 s each on 8 vCPUs (AMD EPYC).", "r²SCAN+rVV10 single point of a molecule in VASP, after a rough start in RPBE, 2 runs (2 to 5 atoms): 100 to 133 s each on 8 vCPUs (AMD EPYC).", "r²SCAN+rVV10 search for saddles and their ends in VASP, with the learned potential PET-MAD choosing the steps (121 atoms): 18,231 s on 32 vCPUs (AMD EPYC).", "rev-vdW-DF2 single point of a molecule in VASP, after a rough start in RPBE, 2 runs (2 to 5 atoms): 50 to 234 s each on 8 vCPUs (AMD EPYC).", "RPBE single point of a molecule in VASP, after a rough start in RPBE, 2 runs (2 to 5 atoms): 17 to 18 s each on 8 vCPUs (AMD EPYC, Intel Xeon).", "HSE06-D3(BJ) single point of a molecule in VASP, after a rough start in RPBE, 2 runs (2 to 5 atoms): 22 to 42 s each on 8 vCPUs (AMD EPYC).", "rev-vdW-DF2 single point in VASP, after a rough start in RPBE, 4 runs (116 to 121 atoms): 283 to 326 s each on 16 vCPUs (AMD EPYC, Intel Xeon).", "RPBE single point in VASP, after a rough start in RPBE, 4 runs (116 to 121 atoms): 215 to 283 s each on 16 vCPUs (AMD EPYC, Intel Xeon).", "HSE06-D3(BJ) single point in VASP, after a rough start in RPBE, 4 runs (116 to 121 atoms): 1,494 to 3,113 s each on 32 vCPUs (AMD EPYC).", "r²SCAN+rVV10 force constants by finite differences in VASP, 3 runs (116 to 121 atoms): 2,966 to 5,888 s each on 32 vCPUs (AMD EPYC, Intel Xeon).", "r²SCAN+rVV10 force constants by finite differences in VASP, 2 runs (2 to 5 atoms): 336 to 931 s each on 8 vCPUs (AMD EPYC).", "search for the lowest product with the learned potential PET-MAD and D3(BJ) (121 atoms): 279 s on 16 vCPUs (Intel Xeon)."]}